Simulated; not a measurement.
{"formula": "MgCd3Se4", "space_group": "P-43m", "property": "point defect", "of": {"defect": "Li on Mg's site"}, "method": {"name": "DD-RSH-CAM supercell at one k-point, with the atoms held where r²SCAN+rVV10 left them after a search in PBEsol, and corrected for its size", "program": "VASP 6.6.1, with our DFT code for the band gap and the permittivities, and pydefect 0.10.1 for the correction", "known_error": "Four deep acceptors' levels were 0.4 to 1.2 eV deeper than measured."}, "notes": ["Charges from +1 to −1 were calculated, in a supercell of 48 atoms whose images lie 10.5 Å apart. There, at one mean-value k-point, away from Γ, VASP relaxed eight defect structures with PBEsol, and then, with r²SCAN+rVV10, the best at each charge that the defect held. A relaxation stops, often at its first step in the second functional, once it is predicted to gain under 4 meV more in the first or 8 meV in the second, and that gain is counted. One that runs out of steps may have up to 50 meV left. The size correction (after Kumagai and Oba) uses a static permittivity of 8.8.", "VASP then ran DD-RSH-CAM on four of the defect's structures and on the perfect cell, with the atoms held. Those are the states that were stable in r²SCAN or might become so, and the hybrid hasn't tested any other charge. The valence-band top is the perfect cell's highest level, moved by r²SCAN's step from its k-point to the true top, and the gap of 2.6 eV is DD-RSH-CAM's by our DFT code. DD-RSH-CAM's share of exact exchange falls from 100% at short range to 17% at long range, which is the inverse of the crystal's electronic permittivity, and is half way between at 0.4 Å.", "This Li has no valence electron left to give once the defect's charge is −1, so at +1 the further holes are on the host's atoms, some of which may have formed a new bond. Only the nearest neighbours are listed, so longer bonds may be left out.", "The remaining notes are on the crystal's structure and ground state.", "The gap in r²SCAN+rVV10 is typically 20 to 30% too narrow, by our tests."], "caution": "Some of these results are doubtful; see the notes after them.", "structure": {"cell": {"a": 6.057}, "sites": [["Mg", "1a", 0, 0, 0], ["Cd", "3c", 0, 0.5, 0.5], ["Se", "4e", 0.2446, 0.2446, 0.2446]], "relaxed_in": "r²SCAN+rVV10", "starting_structure": "a calculated one from the Open Quantum Materials Database"}, "values": {"host_band_gap_eV": 2.64, "stable_charges": [1, -1], "further_charges_may_be_stable": true, "transition_levels": [{"charges": "+1/-1", "above_valence_band_eV": 0.65, "below_conduction_band_eV": 1.99}]}, "ground_state": {"method": "r²SCAN+rVV10", "program": "our DFT code", "energy_above_hull_meV_per_atom": 8, "magnetic_order": "none"}, "notes_on_the_results": {"notes": ["As the Fermi level rises through the gap, the defect's charge goes from +1 to −1. (+1/−1) lies 0.65 eV above the valence-band top and 1.99 eV below the conduction-band bottom. It takes more than one electron at once (negative U), and there the charge 0 lies 0.25 eV higher.", "Counting from the valence-band top, the study from r²SCAN+rVV10's energies, in HSE06's gap of 2.0 eV, has (0/−1) at 0.38 eV. That puts (0/−1) 1.66 eV below HSE06's conduction-band bottom. That study's energy at a charge of 0 isn't plain r²SCAN's, whose self-interaction tends to spread a carrier. The trapped hole's energy is taken from its orbital, as calculated in the same structure without that carrier.", "At a charge of −1, it has 4 Se at 2.51 Å, where Mg had 4 Se at 2.57 Å. At a charge of +1, it has 4 Se at 2.40 to 2.54 Å, where Mg had 4 Se at 2.57 Å, and lies 0.5 Å off the site, and 2 Se atoms have moved 0.9 Å off their sites.", "With self-interaction taken out, the study in r²SCAN traps a hole 0.38 eV from the valence-band top, at a charge of 0. Methods can differ by half an eV or more on such a carrier, even on one structure.", "No starting structure put a second hole into the first one's distortion, so a state with two may lie lower than any here, which would deepen its level or add one."]}, "run_times": {"this_property": ["Our DFT code, r²SCAN DFPT permittivity and Born charges with their ground state (8 atoms, 5×5×5 k-mesh, further k-points of its own for the field's response): 21 s on 16 vCPUs (AMD EPYC).", "Our DFT code, RPA@r²SCAN dielectric matrix at one q-point with its ground state (8 atoms, 4 k-points, 927 empty bands, 150 eV screening cutoff): 15 s on 16 vCPUs (AMD EPYC).", "Our DFT code, DD-RSH-CAM single point (8 atoms, 54 k-points): 28 s on 16 vCPUs (AMD EPYC).", "Our DFT code, r²SCAN single point, 2 runs (8 atoms): 5 s (54 k-points) and 8 s (256 k-points) on 4 vCPUs.", "Our DFT code, r²SCAN single point with band energies, 3 runs (8 atoms): from 3 s (54 k-points, bands at 2 k-points) to 10 s (5×5×5 k-mesh, bands at 4 k-points) on 4 vCPUs, summing to 23 s.", "Our DFT code, HSE06 single point (8 atoms, 54 k-points): 14 s on 16 vCPUs (AMD EPYC).", "Our DFT code, r²SCAN DFPT Γ-point phonons, permittivity and Born charges with their ground state (8 atoms, 5×5×5 k-mesh, further k-points of its own for the field's response): 40 s on 16 vCPUs (AMD EPYC).", "pydefect, finite-size charge corrections, 13 runs: 2 to 3 s each on 4 vCPUs (AMD EPYC), summing to 32 s.", "Its runs, timed or not, include those on the perfect crystal, and the semilocal search for the defect's structures."]}}